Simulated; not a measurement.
{"formula": "FeAu2", "space_group": "I4/mmm", "property": "magnetic moments under pressure", "method": {"name": "r²SCAN, from cells of slightly less and more volume with the shape and atoms relaxed, at 0 K", "program": "dft", "known_error": "In our tests of r²SCAN on three strongly magnetic metals, the net moment's fall with pressure was within 12% of the measured one in two of them, but three times too small in YFe₂, and in 29 crystals whose d ln m/d ln V was 1 or more, another meta-GGA found no magnetic order in half, and typically differed by a factor of two in the rest."}, "notes": ["The values leave out spin–orbit coupling.", "The remaining notes are on the crystal's structure and ground state.", "r²SCAN puts the magnetic metals Cr, Fe and Co too low in energy beside many of their compounds, so one that has been made can seem unstable, most of all where that element is among its competing phases.", "r²SCAN can give a metal moments that are too large, or that the real one lacks, and can choose the wrong order."], "structure": {"cell": {"a": 2.839, "c": 11.892}, "sites": [["Fe", "2a", 0, 0, 0], ["Au", "4e", 0, 0, 0.3443]], "relaxed_in": "r²SCAN", "starting_structure": "a calculated one from the Alexandria database"}, "values": {"log_moment_slope_with_log_volume": 0.3, "hydrostatic_bulk_modulus_GPa": 148}, "ground_state": {"method": "r²SCAN", "program": "dft", "energy_above_hull_meV_per_atom": 51, "magnetic_order": "antiferromagnetic"}, "notes_on_the_results": {"notes": ["With 2% less and more volume (steps of 0.02 in ln V), and the shape and atoms relaxed, in the same magnetic order, the pressure changes by +3.13 and −2.78 GPa, which is a bulk modulus of 148 GPa. Each 1% of volume changes a by 0.29% and c by 0.41%.", "The integral of the spin density's size, which is 1.21 μB per atom, changes by −0.61% when squeezed and by +0.58% when stretched, so d ln m/d ln V is 0.30."]}, "run_times": {"this_property": ["r²SCAN relaxation in a fixed cell, 5 runs (6 atoms, 864 k-points, spin-polarised): from 8 s (3 steps) to 18 s (1 step) on 16 vCPUs (Intel Xeon), summing to 69 s."]}}